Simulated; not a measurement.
{"series": "Capture at the (+1/0) level of defects on a site of N in β-Si₃N₄", "what_changes": "the atom that is put in", "about": "These values are gathered from the members' own records, and the series may have further members that aren't given here. A pair of members is compared in the methods that have both. The methods disagree on it if two put it in opposite orders, each by more than any stated margin, and it's otherwise too close to tell if one is within that margin. Signs are counted likewise. A percentage is null where the mean size is within the margin. Agreement between methods doesn't show that they're right.", "quantities": [{"quantity": "the level above the valence band, in eV", "methods_and_checks": ["DFT, in supercells of 120 to 224 sites, with the screened hybrid HSE06, r²SCAN with 1/ε∞ of exact exchange (DD-r²SCAN), the middle-range hybrid HISS and plain r²SCAN. Each has its own band edges and its own curves, along the line between the two charges' minima. A small v is a vacancy. HSE06's levels passed their lab check, missing 55 measured ones, mostly in Si, Ge and GaN, by 0.13 eV on average (10% of the gap), while HISS's and r²SCAN's failed it. HSE06's differences within a host missed by 0.14 eV, nearly their own mean size, its only three in oxides were about 0.4 eV too shallow, and no gate oxide or silicon nitride was checked."], "members": [{"member": "v_N", "note": "It lies on site 1 of N's 2 kinds (3 Si at a mean 1.73 Å in the crystal). Its own record has further notes.", "HSE06": 2.85, "DD-r²SCAN": 3.37, "HISS": 3.37, "r²SCAN": 2.22}, {"member": "C_N", "note": "It lies on site 1 of N's 2 kinds (3 Si at a mean 1.73 Å in the crystal). Its own record has further notes.", "HSE06": 1.13, "DD-r²SCAN": 1.37, "HISS": 1.41, "r²SCAN": 0.31}, {"member": "O_N", "note": "It lies on site 1 of N's 2 kinds (3 Si at a mean 1.73 Å in the crystal). 0 is never the stable charge. Its own record has further notes.", "HSE06": 4.15, "DD-r²SCAN": 4.62, "HISS": 4.7, "r²SCAN": 3.44}, {"member": "Si_N", "note": "It lies on site 1 of N's 2 kinds (3 Si at a mean 1.73 Å in the crystal). 0 is never the stable charge. Its own record has further notes.", "HSE06": 3.67, "DD-r²SCAN": 4.15, "HISS": 4.2, "r²SCAN": 2.95}, {"member": "S_N", "note": "It lies on site 1 of N's 2 kinds (3 Si at a mean 1.73 Å in the crystal). 0 is never the stable charge. Its own record has further notes.", "HSE06": 4.17, "DD-r²SCAN": 4.71, "HISS": 4.78, "r²SCAN": 3.46}, {"member": "Ge_N", "note": "It lies on site 1 of N's 2 kinds (3 Si at a mean 1.73 Å in the crystal). 0 is never the stable charge. Its own record has further notes.", "HSE06": 3.45, "DD-r²SCAN": 3.93, "HISS": 3.96, "r²SCAN": 2.75}, {"member": "Sb_N", "note": "It lies on site 2 of N's 2 kinds (3 Si at a mean 1.74 Å in the crystal). +1 is never the stable charge. Its own record has further notes. In Sb_N(+1), Sb has left its site. In Sb_N(0), Sb has left its site.", "HSE06": 1.8, "DD-r²SCAN": 2.33, "HISS": 2.2, "r²SCAN": 1.27}], "agreement": {"margin": 0.03, "all methods": {"on_each_member's_sign": {"agree": 7, "disagree": 0}, "on_each_pair's_order": {"agree": 20, "disagree": 0, "too_close_to_tell": 1}}, "DD-r²SCAN against HSE06": {"on_each_member's_sign": {"agree": 7, "disagree": 0}, "on_each_pair's_order": {"agree": 20, "disagree": 0, "too_close_to_tell": 1}, "mean_difference": 0.466, "mean_absolute_difference_as_percent_of_the_mean_size": 15.4, "mean_absolute_difference_in_changes_between_members_as_percent_of_their_mean_size": 7.2}, "HISS against HSE06": {"on_each_member's_sign": {"agree": 7, "disagree": 0}, "on_each_pair's_order": {"agree": 20, "disagree": 0, "too_close_to_tell": 1}, "mean_difference": 0.486, "mean_absolute_difference_as_percent_of_the_mean_size": 16.0, "mean_absolute_difference_in_changes_between_members_as_percent_of_their_mean_size": 8.9}, "r²SCAN against HSE06": {"on_each_member's_sign": {"agree": 7, "disagree": 0}, "on_each_pair's_order": {"agree": 20, "disagree": 0, "too_close_to_tell": 1}, "mean_difference": -0.689, "mean_absolute_difference_as_percent_of_the_mean_size": 22.7, "mean_absolute_difference_in_changes_between_members_as_percent_of_their_mean_size": 7.2}}}, {"quantity": "the mean of the two charges' relaxation energies, in eV", "methods_and_checks": ["DFT, in supercells of 120 to 224 sites, with the screened hybrid HSE06, r²SCAN with 1/ε∞ of exact exchange (DD-r²SCAN), the middle-range hybrid HISS and plain r²SCAN. Each has its own band edges and its own curves, along the line between the two charges' minima. A small v is a vacancy. These missed their lab check: 20 in HSE06, mostly in GaN, were too large by 0.17 eV on average (53% of their mean), as an offset and not a factor, though changes within a host were good to 28%."], "members": [{"member": "v_N", "note": "It lies on site 1 of N's 2 kinds (3 Si at a mean 1.73 Å in the crystal). Its own record has further notes.", "HSE06": 1.08, "DD-r²SCAN": 1.12, "HISS": 1.17, "r²SCAN": 1.04}, {"member": "C_N", "note": "It lies on site 1 of N's 2 kinds (3 Si at a mean 1.73 Å in the crystal). Its own record has further notes.", "HSE06": 2.37, "DD-r²SCAN": 2.47, "HISS": 2.66, "r²SCAN": 2.07}, {"member": "O_N", "note": "It lies on site 1 of N's 2 kinds (3 Si at a mean 1.73 Å in the crystal). 0 is never the stable charge. Its own record has further notes. HSE06's, DD-r²SCAN's, HISS's and r²SCAN's rest on an extended curve.", "DD-r²SCAN": 2.75, "HISS": 2.79}, {"member": "Si_N", "note": "It lies on site 1 of N's 2 kinds (3 Si at a mean 1.73 Å in the crystal). 0 is never the stable charge. Its own record has further notes.", "HSE06": 1.33, "DD-r²SCAN": 1.42, "HISS": 1.46}, {"member": "S_N", "note": "It lies on site 1 of N's 2 kinds (3 Si at a mean 1.73 Å in the crystal). 0 is never the stable charge. Its own record has further notes. HSE06's, HISS's and r²SCAN's rest on an extended curve.", "HSE06": 2.31, "DD-r²SCAN": 2.38, "HISS": 2.49, "r²SCAN": 2.33}, {"member": "Ge_N", "note": "It lies on site 1 of N's 2 kinds (3 Si at a mean 1.73 Å in the crystal). 0 is never the stable charge. Its own record has further notes.", "DD-r²SCAN": 1.28, "HISS": 1.31, "r²SCAN": 1.16}, {"member": "Sb_N", "note": "It lies on site 2 of N's 2 kinds (3 Si at a mean 1.74 Å in the crystal). +1 is never the stable charge. Its own record has further notes. In Sb_N(+1), Sb has left its site. In Sb_N(0), Sb has left its site.", "DD-r²SCAN": 1.27, "HISS": 1.32, "r²SCAN": 1.13}]}, {"quantity": "the classical barrier to capturing an electron, in eV, where the level is in the gap and the curves give one under 2.5", "methods_and_checks": ["DFT, in supercells of 120 to 224 sites, with the screened hybrid HSE06, r²SCAN with 1/ε∞ of exact exchange (DD-r²SCAN), the middle-range hybrid HISS and plain r²SCAN. Each has its own band edges and its own curves, along the line between the two charges' minima. A small v is a vacancy. These missed their lab check: half of 16 in HSE06 were 0.12 to 2.3 eV where the measured activation energy is under 0.09, so a high one doesn't show that the real capture is slow."], "members": [{"member": "v_N", "note": "It lies on site 1 of N's 2 kinds (3 Si at a mean 1.73 Å in the crystal). Its own record has further notes. HSE06's, HISS's and r²SCAN's rest on an extended curve."}, {"member": "C_N", "note": "It lies on site 1 of N's 2 kinds (3 Si at a mean 1.73 Å in the crystal). Its own record has further notes."}, {"member": "O_N", "note": "It lies on site 1 of N's 2 kinds (3 Si at a mean 1.73 Å in the crystal). 0 is never the stable charge. Its own record has further notes. HSE06's, DD-r²SCAN's, HISS's and r²SCAN's rest on an extended curve.", "DD-r²SCAN": 0.07}, {"member": "Si_N", "note": "It lies on site 1 of N's 2 kinds (3 Si at a mean 1.73 Å in the crystal). 0 is never the stable charge. Its own record has further notes."}, {"member": "S_N", "note": "It lies on site 1 of N's 2 kinds (3 Si at a mean 1.73 Å in the crystal). 0 is never the stable charge. Its own record has further notes. HSE06's, DD-r²SCAN's, HISS's and r²SCAN's rest on an extended curve.", "HSE06": 0.04, "DD-r²SCAN": 0.01, "HISS": 0.02, "r²SCAN": 0.07}, {"member": "Ge_N", "note": "It lies on site 1 of N's 2 kinds (3 Si at a mean 1.73 Å in the crystal). 0 is never the stable charge. Its own record has further notes. HSE06's and r²SCAN's rest on an extended curve."}, {"member": "Sb_N", "note": "It lies on site 2 of N's 2 kinds (3 Si at a mean 1.74 Å in the crystal). +1 is never the stable charge. Its own record has further notes. In Sb_N(+1), Sb has left its site. In Sb_N(0), Sb has left its site. HSE06's is over 2.5."}]}, {"quantity": "the classical barrier to capturing a hole, in eV, where the level is in the gap and the curves give one under 2.5", "methods_and_checks": ["DFT, in supercells of 120 to 224 sites, with the screened hybrid HSE06, r²SCAN with 1/ε∞ of exact exchange (DD-r²SCAN), the middle-range hybrid HISS and plain r²SCAN. Each has its own band edges and its own curves, along the line between the two charges' minima. A small v is a vacancy. These missed their lab check: half of 16 in HSE06 were 0.12 to 2.3 eV where the measured activation energy is under 0.09, so a high one doesn't show that the real capture is slow."], "members": [{"member": "v_N", "note": "It lies on site 1 of N's 2 kinds (3 Si at a mean 1.73 Å in the crystal). Its own record has further notes."}, {"member": "C_N", "note": "It lies on site 1 of N's 2 kinds (3 Si at a mean 1.73 Å in the crystal). Its own record has further notes.", "HSE06": 0.01, "DD-r²SCAN": 0.03, "HISS": 0.0}, {"member": "O_N", "note": "It lies on site 1 of N's 2 kinds (3 Si at a mean 1.73 Å in the crystal). 0 is never the stable charge. Its own record has further notes."}, {"member": "Si_N", "note": "It lies on site 1 of N's 2 kinds (3 Si at a mean 1.73 Å in the crystal). 0 is never the stable charge. Its own record has further notes. HSE06's is not found, as the level stops moving."}, {"member": "S_N", "note": "It lies on site 1 of N's 2 kinds (3 Si at a mean 1.73 Å in the crystal). 0 is never the stable charge. Its own record has further notes."}, {"member": "Ge_N", "note": "It lies on site 1 of N's 2 kinds (3 Si at a mean 1.73 Å in the crystal). 0 is never the stable charge. Its own record has further notes. HSE06's is not found, as the level stops moving."}, {"member": "Sb_N", "note": "It lies on site 2 of N's 2 kinds (3 Si at a mean 1.74 Å in the crystal). +1 is never the stable charge. Its own record has further notes. In Sb_N(+1), Sb has left its site. In Sb_N(0), Sb has left its site. DD-r²SCAN's, HISS's and r²SCAN's rest on an extended curve.", "r²SCAN": 0.02}]}]}